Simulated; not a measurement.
{"material": "amorphous SiO₂/largely crystalline HfO₂ with an oxide layer of 75% In and 25% Sr", "family": "dipole layers between amorphous silica and largely crystalline hafnia", "design": {"dopant": "In", "codopant": "Sr", "share": 25}, "added_cations_1e14_per_cm2": {"In": 5.44, "Sr": 1.81}, "method": "Learned potentials made this structure. NEP89 quenched the two films, and PET-MAD relaxed them, and then, with every mass set to 25 u, melted the middle of the stack at 5000 K, held it at 3200 K for 4.5 ps, cooled it to 1400 K in 9 ps and then to 100 K, and relaxed it. r²SCAN at 500 eV (PAW, Γ point, dipole correction) then relaxed it for up to 12 steps, towards 0.12 eV/Å. Atoms tagged 0 stayed where the potentials put them, and those tagged 2 moved as one body. The undoped stacks' and crystalline oxides' values were calculated beforehand in the DFT code, with the same PAW files. A threshold shift is the vacuum step of a blank, which is the same stack with a layer of HfO₂, less this stack's.", "check_against_measurements": "This method missed its check: for six elements, differences between mean shifts were 0.32 V off, where 0.25 was allowed and predicting no change gives 0.44. That supports a large change's direction, and not its size. The other quantities are unchecked. No measured shift was compared for In. Measured with Sr alone, in other stacks: the most negative of five caps of unknown dose (Kirsch et al., Applied Physics Letters, 2008), whose shifts were 0.25 to 0.6 V in size (Sivasubramani et al., VLSI Symposium 2007).", "limits": "There is no silicon channel, gate metal or fixed charge, and the layer was put at the interface by hand. The potentials have no explicit long-range electrostatics. PET-MAD's energies favour large dipoles more than r²SCAN's do, so it probably exaggerates differences between layers. The slab's free faces can set its gap. The melt's height is fixed by an assumed volume for each oxide, which the added thickness mostly repeats.", "note": "This is one small glass. Its step scatters from glass to glass by 0.6 to 1.2 V, depending on the layer, so only the mean of many is a prediction. A state's shares are as the DFT code divides it among the atoms, and another division would give other shares.", "zero_of_the_shifts": "The blank only adds HfO₂ to HfO₂, which should shift nothing, yet its vacuum step lies 0.26 ± 0.05 V from that of the stack with no layer, for an unknown cause. So the zero of these shifts is unsure by about that much, and those from the blank were mostly more negative than the measured ones.", "threshold_shift_of_all_cells_V": {"mean": -0.549, "standard_error": 0.076, "cells": 127, "mean_from_the_stack_with_no_layer": -0.278}, "r2SCAN": {"vacuum_step_hafnia_less_silica_eV": -0.331, "slab_gap_eV": 2.184, "highest_filled_state_shares": {"O": 0.95, "Si": 0.0, "Hf": 0.05, "In": 0.0, "Sr": 0.0}, "lowest_empty_state_shares": {"O": 0.53, "Si": 0.05, "Hf": 0.02, "In": 0.4, "Sr": 0.0}, "threshold_shift_V": -1.008, "largest_force_left_eV_per_angstrom": 0.094, "dopants": {"In": {"effective_coordination_number": 4.27, "oxygen_bond_angstrom": 2.105, "share_of_its_oxygens_on_Si": 0.43, "share_of_its_oxygens_on_Hf": 0.57}, "Sr": {"effective_coordination_number": 4.68, "oxygen_bond_angstrom": 2.544, "share_of_its_oxygens_on_Si": 0.2, "share_of_its_oxygens_on_Hf": 0.8}}, "Si_O_Si_bridges": 43, "oxygens_on_one_Si": 10, "O_O_bonds": 0}, "structure_from_the_learned_potentials": {"cell_angstrom": [10.5, 10.5, 29.0], "elements": "O Si O O O O Si O O O Si O O O Si O O Si O Si O Si O O O Si O Si Si O Si Si O O O O Si O O O O O Si O O O O O Si Si Si Si O O O O O O O O Si O O Si Si Si O O Si O Si O Hf O O O Hf Hf Hf O O O Hf Hf O O O Hf Hf O O Hf O O O O Hf O O Hf Hf Hf O O O O O O Hf O Hf O O O O O Hf O Hf Hf O Hf O Hf O O O O O O Hf O Hf O O O O O Hf Hf O O O O O In O O In O O In O O Sr In O O Sr In In O O", "tags": "1010111101100101101110101000101111011100001000010010101001000001011011002222222111221221121211111221122211222111212121212121212122112212121112111111111111111111111", "positions_angstrom": [[6.84, 4.777, 13.282], [9.276, 6.598, 8.753], [2.155, 0.468, 11.273], [2.996, 5.014, 5.036], [6.556, 0.926, 11.144], [10.118, 9.56, 14.178], [0.319, 5.736, 12.4], [10.309, 1.32, 13.135], [1.563, 6.036, 6.767], [8.616, 6.698, 10.276], [9.817, 0.635, 14.603], [9.256, 2.443, 7.32], [2.486, 1.594, 8.76], [4.475, 10.464, 12.404], [8.118, 1.306, 7.209], [9.005, 0.738, 10.81], [6.298, 7.269, 11.396], [5.619, 5.34, 8.307], [4.291, 1.865, 10.572], [2.709, 1.745, 10.329], [9.425, 5.045, 12.871], [3.418, 9.474, 7.29], [4.495, 4.36, 14.475], [8.483, 7.932, 8.234], [5.387, 2.574, 12.793], [4.455, 5.193, 5.738], [5.246, 6.572, 5.376], [1.819, 4.564, 6.103], [5.179, 1.325, 11.794], [4.248, 5.209, 7.396], [5.357, 4.124, 13.152], [0.737, 3.821, 10.231], [1.52, 5.141, 13.276], [0.578, 5.332, 10.814], [0.328, 7.123, 8.699], [8.385, 8.332, 12.463], [9.416, 1.879, 11.891], [2.118, 3.182, 10.773], [0.644, 3.569, 8.607], [4.739, 2.2, 7.453], [10.146, 8.079, 6.325], [4.772, 8.794, 6.714], [9.571, 8.113, 13.616], [6.522, 4.073, 7.787], [7.016, 1.912, 6.175], [3.622, 9.763, 8.892], [6.17, 6.789, 7.834], [7.479, 9.273, 10.117], [5.922, 2.996, 6.696], [5.887, 7.631, 6.461], [7.601, 0.41, 10.057], [8.675, 8.676, 6.809], [3.683, 7.344, 11.155], [8.685, 10.321, 6.857], [10.095, 2.965, 10.942], [0.257, 4.085, 6.0], [2.465, 3.141, 6.624], [2.753, 5.911, 16.052], [2.119, 8.528, 7.143], [7.323, 1.287, 8.624], [10.026, 3.853, 7.453], [3.101, 0.407, 6.557], [5.366, 3.873, 5.436], [7.758, 7.916, 11.018], [0.922, 7.451, 7.206], [8.325, 4.066, 13.505], [4.586, 5.232, 12.208], [9.201, 5.213, 7.854], [4.978, 6.391, 11.097], [5.277, 5.406, 9.853], [3.167, 1.871, 7.305], [7.318, 8.254, 5.971], [9.691, 2.402, 22.435], [8.336, 9.406, 23.895], [3.086, 5.902, 23.905], [8.336, 5.902, 23.897], [9.704, 5.901, 22.428], [7.035, 4.15, 23.534], [9.704, 9.403, 22.426], [9.51, 5.826, 20.332], [9.66, 7.926, 18.081], [6.59, 0.54, 19.368], [1.789, 7.652, 23.535], [7.041, 7.653, 23.526], [1.811, 5.823, 19.442], [8.278, 0.666, 21.945], [5.886, 2.404, 23.963], [0.7, 2.213, 17.561], [8.545, 7.459, 19.649], [3.028, 4.145, 21.954], [2.539, 9.45, 15.181], [1.781, 0.654, 23.542], [6.612, 7.806, 19.306], [4.131, 9.427, 20.26], [5.512, 5.601, 16.801], [4.235, 7.426, 18.253], [5.686, 2.423, 18.783], [0.634, 2.402, 23.964], [5.557, 4.15, 22.15], [8.517, 0.799, 19.739], [2.807, 4.168, 19.893], [4.452, 5.903, 22.432], [0.308, 4.15, 22.152], [5.896, 5.908, 23.955], [1.855, 0.408, 17.9], [9.394, 2.457, 20.361], [3.04, 7.654, 21.951], [5.556, 0.656, 22.15], [4.44, 2.404, 22.442], [10.053, 3.83, 17.984], [2.871, 0.694, 19.809], [4.267, 5.944, 20.343], [5.897, 9.401, 23.956], [4.867, 9.405, 16.667], [5.567, 7.654, 22.138], [9.828, 0.628, 18.23], [7.034, 0.655, 23.534], [7.772, 2.422, 18.264], [4.451, 9.404, 22.434], [3.447, 7.946, 16.302], [3.077, 2.405, 23.923], [2.845, 7.558, 19.721], [8.278, 4.143, 21.946], [8.597, 4.168, 19.45], [0.644, 5.906, 23.959], [1.633, 9.368, 20.054], [3.085, 9.405, 23.906], [4.239, 2.358, 20.367], [0.308, 0.657, 22.151], [3.027, 0.666, 21.956], [5.758, 5.895, 18.741], [2.272, 3.202, 16.868], [1.783, 4.15, 23.541], [8.328, 2.404, 23.914], [1.73, 2.463, 19.529], [0.318, 7.653, 22.142], [4.236, 4.14, 18.475], [8.291, 7.655, 21.941], [0.44, 9.422, 18.482], [3.962, 4.188, 16.437], [9.345, 9.422, 20.188], [0.644, 9.4, 23.958], [6.519, 4.119, 19.629], [3.348, 1.696, 14.73], [0.252, 1.318, 15.729], [5.464, 9.414, 18.656], [4.263, 0.924, 18.331], [5.552, 2.67, 16.703], [3.164, 6.037, 13.869], [0.241, 7.35, 12.697], [1.845, 8.094, 17.72], [2.545, 0.307, 13.541], [4.428, 7.427, 14.549], [8.427, 3.926, 15.102], [0.292, 6.025, 17.008], [7.601, 2.373, 16.179], [8.223, 2.691, 12.647], [7.863, 5.845, 18.41], [6.775, 6.711, 15.097], [3.559, 9.328, 10.799], [3.497, 0.594, 16.409], [8.266, 0.834, 15.012], [9.09, 7.222, 14.84]]}, "structure_after_r2SCAN": {"cell_angstrom": [10.5, 10.5, 29.0], "elements": "O Si O O O O Si O O O Si O O O Si O O Si O Si O Si O O O Si O Si Si O Si Si O O O O Si O O O O O Si O O O O O Si Si Si Si O O O O O O O O Si O O Si Si Si O O Si O Si O Hf O O O Hf Hf Hf O O O Hf Hf O O O Hf Hf O O Hf O O O O Hf O O Hf Hf Hf O O O O O O Hf O Hf O O O O O Hf O Hf Hf O Hf O Hf O O O O O O Hf O Hf O O O O O Hf Hf O O O O O In O O In O O In O O Sr In O O Sr In In O O", "tags": "1010111101100101101110101000101111011100001000010010101001000001011011002222222111221221121211111221122211222111212121212121212122112212121112111111111111111111111", "positions_angstrom": [[6.778, 4.746, 13.323], [9.276, 6.598, 8.753], [2.089, 0.486, 11.244], [2.996, 5.014, 5.036], [6.501, 0.865, 11.112], [10.125, 9.521, 14.038], [0.224, 5.699, 12.319], [10.316, 1.278, 13.024], [1.563, 6.036, 6.767], [8.574, 6.68, 10.246], [9.763, 0.568, 14.481], [9.256, 2.443, 7.32], [2.486, 1.594, 8.76], [4.406, 10.459, 12.407], [8.118, 1.306, 7.209], [8.969, 0.707, 10.764], [6.27, 7.283, 11.372], [5.619, 5.34, 8.307], [4.256, 1.86, 10.591], [2.681, 1.752, 10.33], [9.293, 5.07, 12.733], [3.418, 9.474, 7.29], [4.306, 4.247, 14.296], [8.483, 7.932, 8.234], [5.435, 2.538, 12.762], [4.455, 5.193, 5.738], [5.246, 6.572, 5.376], [1.819, 4.564, 6.103], [5.144, 1.282, 11.8], [4.248, 5.209, 7.396], [5.312, 4.091, 13.084], [0.725, 3.818, 10.214], [1.381, 5.005, 13.176], [0.513, 5.337, 10.731], [0.328, 7.123, 8.699], [8.39, 8.378, 12.347], [9.386, 1.865, 11.814], [2.1, 3.194, 10.775], [0.644, 3.569, 8.607], [4.739, 2.2, 7.453], [10.146, 8.079, 6.325], [4.772, 8.794, 6.714], [9.538, 8.081, 13.508], [6.522, 4.073, 7.787], [7.016, 1.912, 6.175], [3.622, 9.763, 8.892], [6.17, 6.789, 7.834], [7.424, 9.254, 10.036], [5.922, 2.996, 6.696], [5.887, 7.631, 6.461], [7.557, 0.385, 10.032], [8.675, 8.676, 6.809], [3.66, 7.329, 11.037], [8.685, 10.321, 6.857], [10.069, 2.946, 10.874], [0.257, 4.085, 6.0], [2.465, 3.141, 6.624], [2.67, 5.824, 15.854], [2.119, 8.528, 7.143], [7.323, 1.287, 8.624], [10.026, 3.853, 7.453], [3.101, 0.407, 6.557], [5.366, 3.873, 5.436], [7.718, 7.917, 10.953], [0.922, 7.451, 7.206], [8.278, 4.051, 13.441], [4.578, 5.208, 12.122], [9.201, 5.213, 7.854], [4.963, 6.393, 11.057], [5.312, 5.386, 9.844], [3.167, 1.871, 7.305], [7.318, 8.254, 5.971], [9.561, 2.215, 22.192], [8.206, 9.218, 23.652], [2.955, 5.714, 23.662], [8.206, 5.714, 23.654], [9.574, 5.713, 22.185], [6.904, 3.962, 23.291], [9.573, 9.216, 22.183], [9.406, 5.642, 20.093], [9.594, 7.712, 17.857], [6.478, 0.36, 19.16], [1.659, 7.464, 23.292], [6.911, 7.465, 23.283], [1.704, 5.646, 19.185], [8.147, 0.478, 21.702], [5.756, 2.217, 23.72], [0.593, 2.08, 17.434], [8.449, 7.275, 19.41], [2.897, 3.957, 21.711], [2.478, 9.402, 14.97], [1.651, 0.466, 23.299], [6.52, 7.631, 19.036], [4.008, 9.241, 20.016], [5.397, 5.434, 16.569], [4.133, 7.276, 18.024], [5.571, 2.252, 18.561], [0.503, 2.215, 23.721], [5.426, 3.962, 21.907], [8.404, 0.606, 19.509], [2.699, 3.99, 19.646], [4.321, 5.715, 22.189], [0.178, 3.962, 21.909], [5.766, 5.72, 23.712], [1.768, 0.256, 17.687], [9.282, 2.258, 20.126], [2.91, 7.467, 21.708], [5.425, 0.469, 21.907], [4.309, 2.216, 22.198], [9.88, 3.63, 17.81], [2.754, 0.504, 19.585], [4.14, 5.761, 20.094], [5.767, 9.213, 23.713], [4.873, 9.205, 16.418], [5.436, 7.466, 21.895], [9.707, 0.452, 17.977], [6.904, 0.468, 23.29], [7.643, 2.241, 18.069], [4.321, 9.216, 22.191], [3.339, 7.832, 16.092], [2.947, 2.218, 23.68], [2.728, 7.387, 19.491], [8.148, 3.956, 21.703], [8.453, 3.986, 19.285], [0.514, 5.718, 23.716], [1.503, 9.184, 19.819], [2.955, 9.218, 23.663], [4.118, 2.177, 20.122], [0.177, 0.469, 21.908], [2.896, 0.478, 21.712], [5.646, 5.71, 18.511], [2.029, 3.296, 16.799], [1.653, 3.962, 23.298], [8.198, 2.217, 23.671], [1.608, 2.272, 19.348], [0.188, 7.465, 21.899], [4.15, 3.955, 18.251], [8.161, 7.467, 21.698], [0.333, 9.251, 18.233], [3.808, 4.037, 16.239], [9.234, 9.236, 19.938], [0.513, 9.212, 23.714], [6.389, 3.938, 19.421], [3.211, 1.713, 14.658], [0.266, 1.215, 15.544], [5.373, 9.24, 18.45], [4.175, 0.73, 18.11], [5.441, 2.504, 16.471], [3.04, 5.934, 13.696], [0.219, 7.306, 12.625], [1.759, 7.951, 17.483], [2.209, 0.424, 13.48], [4.327, 7.322, 14.337], [8.503, 3.822, 15.007], [0.296, 5.746, 16.879], [7.521, 2.311, 16.005], [8.2, 2.678, 12.565], [7.735, 5.655, 18.202], [6.66, 6.868, 15.074], [3.56, 9.341, 10.82], [3.503, 0.419, 16.185], [8.215, 0.757, 14.85], [8.993, 7.211, 14.708]]}, "run_times": ["melt and quench of 2 cells with the learned potential PET-MAD, 64 runs (163 atoms): 2,027 to 4,912 s each on 4 vCPUs (AMD EPYC, Intel Xeon).", "r²SCAN relaxation, 127 runs (163 atoms): 136 to 1,043 s each on 16 vCPUs (AMD EPYC, Intel Xeon).", "HSE06 single point, 4 runs (163 atoms): 420 to 833 s each on 16 vCPUs (AMD EPYC, Intel Xeon)."]}